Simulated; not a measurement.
{"property": "formation energy and charge levels of a defect in a 2D semiconductor or insulator", "host": "monolayer InSe (GaSe type)", "formula": "InSe", "defect": "Nb on a site of In", "symbol": "Nb_In", "series": ["Atoms on a site of In, in monolayer InSe, with what is put in changing", "Monolayers with Nb on the site of a cation, with the host changing"], "method": "Plane-wave PAW DFT in our DFT code, on a free-standing monolayer that repeats only in its plane, with no symmetry and no vibrations. r²SCAN+rVV10 made 102 rough relaxations in a cell of 36 sites at one k-point, from different sites, remade bonds, random moves and net spins, and from the lowest neutral shapes among 120 relaxations in the learned potential PET-MAD and in another. r²SCAN+rVV10 relaxed the lowest few at each charge in the main cell of 144 sites at Γ, and HSE06, which has no dispersion here, relaxed the lowest few of those, and each charge's shape at the next. r²SCAN+rVV10 also tried HSE06's lowest. rev-vdW-DF2 relaxed only r²SCAN+rVV10's lowest, or failing that HSE06's. Each of these three functionals has its own lattice, which is held. Forces were brought under 0.025 eV/Å. The charges from −2 to +2 were tried. The screened hybrid is a single point on HSE06's structure. It is r²SCAN with a share of exact exchange that follows the sheet's calculated screening, from 14% at short range to 100% at long range. Spin–orbit coupling is only in the values that name it, which are single points with any moment along the normal. Each listed charge's lowest state in the main cell was tested by our DFT code's search for lower electronic states. A charged cell is corrected to a lone defect by our own form of the dielectric-slab correction (after Komsa and others, Phys. Rev. X 4, 031044), with r²SCAN+rVV10's static polarisabilities and the far atoms' potentials.", "lab_check_and_known_error": "This kind missed its lab check for levels, sites and ionisation energies, and passed it for the type of doping. The levels were measured by tunnelling in Mo and W dichalcogenides on substrates, while these sheets are free, and are themselves uncertain by 0.1 to 0.35 eV. With spin–orbit shifts added, HSE06's one-electron levels missed 21 measured depths by 0.30 eV on average (14% of the gap, against a mark of 10%), mostly by being shallower, and ordered 87% of clearly different pairs rightly. Its charge transition levels missed 12 by 0.29 eV (15%), the screened hybrid's by 0.27 (14%), and both ordered only 55% rightly. HSE06 had the measured type of doping in 24 of 26 cases, and the site, shape or spin in 10 of 14, some of them measured on thicker crystals, and two hosts' ionisation energies missed by 3% on average. Before doubtful measurements were set aside those were 25 of 29, 10 of 15 and, for three hosts, 6%. No formation energy was checked against a measurement. In r²SCAN+rVV10, and mostly in Mo and W dichalcogenides, a cell about twice as large moved formation energies and levels by 0.02 eV on average (under 1% of the mean energy or gap), though a shallow carrier's can move by 0.2. In that functional VASP repeated 49 formation energies to 0.02 eV on average (0.7% of their mean size), and 99 levels to under 0.01 eV (0.3% of the gap). In 59 cases from across this kind, a search with three times the starts found an HSE06 state that was over 0.1 eV lower (4% of a typical gap) at 10 of 195 charges, by up to 0.85 eV, though at none in a Mo or W dichalcogenide.", "definitions": "A defect counts as named while its guests stay near their sites and no other atom leaves its own by most of a bond. Other defects of the same atoms, such as swaps, weren't searched in full. Charge transition levels are thermodynamic, between the lowest shapes and spins found at each charge, and include the weakly screened energy of charging a sheet in vacuum. Of the band gaps, only the screened hybrid's and G₀W₀'s have that energy too, so a level just beyond another method's edge (a negative depth) can be inside a free sheet's gap. The screened hybrid's depths can be a few tenths of an eV too large, as its gap is mostly wider than G₀W₀'s and lacks spin–orbit coupling. A substrate or a dielectric would narrow the gap, and make donors and acceptors shallower. A carrier spreads over the cell if its mean weight on the outer half of the atoms is over 60% of that on all. A charge that is only such a carrier isn't counted, and a method that doesn't hold a charge has no value for its levels. A defect that is positive at mid-gap acts as a donor, and one that is negative as an acceptor, while a neutral one may still be a deep trap. There two charges are given where a level lies within 0.1 eV, and a neutral defect's spread carrier counts as given up. The screening length is 2π times the in-plane polarisability. One-electron levels are Kohn–Sham eigenvalues above that method's valence band, aligned by the far atoms with no charge correction. They're among the ten bands on either side of the last filled one, less those that spread over the cell. Without spin or spin–orbit coupling each holds two electrons. HSE06's solid reservoirs have r²SCAN+rVV10's cells, which are scaled to its own minimum unless they hold layers, chains or molecules. In a limit that is rich in one of the host's elements, the monolayer sets the other's, and no further compound is considered. A method in which the monolayer is unstable against its elements has no such limits. Heights count from the bent sheet, and nearest atoms are in Å from the defect's middle, with z along the normal. Moments are Hirshfeld's. A small v is a vacancy.", "notes": ["In HSE06 the level to the charge -2 lies well inside the conduction band, and isn't listed.", "In the screened hybrid the charge +2 isn't listed as stable, since it's the lowest only at Fermi levels where the perfect sheet itself traps carriers, or within 0.05 eV of those."], "host_values": {"lattice_constants_Å": {"HSE06": [4.039], "r²SCAN+rVV10": [4.007], "rev-vdW-DF2": [4.049]}, "bonds_in_HSE06_Å": {"In–Se": [2.65], "In–In": [2.8]}, "band_gap_eV": {"HSE06": 2.27, "screened hybrid": 3.18, "r²SCAN+rVV10": 2.07, "rev-vdW-DF2": 1.46, "r²SCAN+rVV10 with spin–orbit coupling": 2.05, "G₀W₀ from r²SCAN, on HSE06's structure": 3.02}, "valence_band_from_the_vacuum_eV": {"HSE06": -6.43, "screened hybrid": -6.95, "r²SCAN+rVV10": -6.27, "rev-vdW-DF2": -6.16, "r²SCAN+rVV10 with spin–orbit coupling": -6.24}, "static_screening_length_in_r²SCAN+rVV10_Å": 40.1, "carriers_trapped_by_the_perfect_sheet": {"about": "In the same cells and methods, the sheet with no defect was searched for a pair of holes or of electrons that traps itself, from joined atoms and broken bonds, and in HSE06 for a single carrier, from a few distortions. A positive depth means that they are lower trapped than in the band, and a negative one that the state is metastable. No barrier to trapping was calculated, and none of this was checked against a measurement.", "states": [{"carriers": "a hole", "structure_in_HSE06": "No bond is made or broken. The largest moment is 0.09 μB, on Se.", "transition": "(+1/0)", "above_the_valence_band_eV": {"HSE06": -0.24, "screened hybrid": 0.2}}, {"carriers": "two holes", "structure_in_HSE06": "One In lies 1.09 Å outwards from a site of In, with 3 Se at 2.52 Å. One In lies 1.09 Å outwards from a site of In, with 3 Se at 2.52 Å. Those two sites are 2.80 Å apart, one above the other.", "transition": "(+2/0)", "above_the_valence_band_eV": {"HSE06": -0.41, "screened hybrid": -0.05, "r²SCAN+rVV10": -0.74}}]}, "formation_energy_eV_per_formula_unit": {"HSE06": -1.29, "r²SCAN+rVV10": -1.2, "rev-vdW-DF2": -0.89}}, "formation_energy_when_neutral_eV": {"from bcc Nb and solid In (I4/mmm)": {"HSE06": 1.5, "r²SCAN+rVV10": 1.69, "rev-vdW-DF2": 1.82}, "on the two limits": "They are lower bounds, since a guest's own compounds with the host's elements may form first, which can raise them by several eV.", "In-rich, with Nb from bcc Nb": {"HSE06": 1.5, "r²SCAN+rVV10": 1.69, "rev-vdW-DF2": 1.82}, "Se-rich, with Nb from bcc Nb": {"HSE06": 0.21, "r²SCAN+rVV10": 0.49, "rev-vdW-DF2": 0.93}}, "charge_with_the_Fermi_level_at_mid_gap": {"HSE06": "0", "screened hybrid": "0", "r²SCAN+rVV10": "0", "rev-vdW-DF2": "+1 or 0"}, "charges_stable_within_the_gap": {"HSE06": [1, 0], "screened hybrid": [1, 0, -1]}, "charge_transition_levels": [{"transition": "(+2/+1)", "from_the_vacuum_eV": {"HSE06": -6.6, "screened hybrid": -6.71, "r²SCAN+rVV10": -6.57, "rev-vdW-DF2": -6.36, "r²SCAN+rVV10 with spin–orbit coupling": -6.56}, "above_the_valence_band_eV": {"HSE06": -0.16, "screened hybrid": 0.24, "r²SCAN+rVV10": -0.3, "rev-vdW-DF2": -0.2, "r²SCAN+rVV10 with spin–orbit coupling": -0.32}, "below_the_conduction_band_eV": {"HSE06": 2.43, "screened hybrid": 2.94, "r²SCAN+rVV10": 2.37, "rev-vdW-DF2": 1.67, "r²SCAN+rVV10 with spin–orbit coupling": 2.37}, "notes_on_the_results": {"caution": ["In HSE06 and the screened hybrid the perfect sheet's own level for trapped holes is deeper than this one or within 0.2 eV of it, so in this step the defect holds them little better, if at all."]}}, {"transition": "(+1/0)", "from_the_vacuum_eV": {"HSE06": -5.72, "screened hybrid": -5.84, "r²SCAN+rVV10": -5.69, "rev-vdW-DF2": -5.52, "r²SCAN+rVV10 with spin–orbit coupling": -5.68}, "above_the_valence_band_eV": {"HSE06": 0.72, "screened hybrid": 1.11, "r²SCAN+rVV10": 0.58, "rev-vdW-DF2": 0.64, "r²SCAN+rVV10 with spin–orbit coupling": 0.56}, "below_the_conduction_band_eV": {"HSE06": 1.55, "screened hybrid": 2.07, "r²SCAN+rVV10": 1.49, "rev-vdW-DF2": 0.83, "r²SCAN+rVV10 with spin–orbit coupling": 1.49}}, {"transition": "(0/-1)", "from_the_vacuum_eV": {"HSE06": -3.99, "screened hybrid": -4.04, "r²SCAN+rVV10": -4.01, "r²SCAN+rVV10 with spin–orbit coupling": -4.01}, "above_the_valence_band_eV": {"HSE06": 2.44, "screened hybrid": 2.91, "r²SCAN+rVV10": 2.26, "r²SCAN+rVV10 with spin–orbit coupling": 2.23}, "below_the_conduction_band_eV": {"HSE06": -0.17, "screened hybrid": 0.27, "r²SCAN+rVV10": -0.19, "r²SCAN+rVV10 with spin–orbit coupling": -0.19}}], "agreement_of_the_methods": "HSE06, r²SCAN+rVV10 and rev-vdW-DF2 agree on the sign of the formation energy from the elements, and span 0.32 eV, or 18% of the largest. HSE06, screened hybrid, r²SCAN+rVV10 and rev-vdW-DF2 agree on its charge at mid-gap, though a level lies close to there. From the vacuum, the 4 functionals' (+2/+1) levels span 0.35 eV, or 15% of HSE06's gap. From the vacuum, the 4 functionals' (+1/0) levels span 0.32 eV, or 14% of HSE06's gap. From the vacuum, the 3 functionals' (0/-1) levels span 0.05 eV, or 2% of HSE06's gap.", "states": [{"charge": 2, "method": "HSE06", "net_spin_μB": 0, "structure": "One Nb lies 0.49 Å outwards from a site of In, with 3 Se at 2.37 Å and 1 In at 2.90 Å.", "Bader_charges_e": ["Nb +1.47"], "one_electron_levels_in_the_gap_eV": {"HSE06": ["1.41 (×2): empty, 53% on Nb, 29% on Se, 18% on In", "1.94 (×2): empty, 39% on Nb, 38% on Se, 23% on In"], "r²SCAN+rVV10 with spin–orbit coupling": ["0.86 (×2): empty", "0.91 (×2): empty", "1.55 (×4): empty", "1.93 (×2): empty"]}, "charge_correction_eV": 2.69, "nearest_atoms": ["Nb 0.00 0.00 1.84", "Se -2.01 -1.16 2.31", "Se 0.00 2.33 2.31", "Se 2.02 -1.16 2.31", "In 0.00 0.00 -1.05"]}, {"charge": 1, "method": "HSE06", "net_spin_μB": 1, "structure": "One Nb lies 0.43 Å outwards from a site of In, with 3 Se at 2.41 and 2.46 (×2) Å and 1 In at 2.90 Å.", "largest_moments_μB": ["Nb 0.86"], "Bader_charges_e": ["Nb +1.40"], "one_electron_levels_in_the_gap_eV": {"HSE06": ["0.25: up, filled, 46% on Nb, 36% on Se, 18% on In", "1.56: up, empty, 55% on Nb, 26% on Se, 19% on In", "2.16 (×2): up, empty, 40% on Nb, 35% on Se, 24% on In", "1.89: down, empty, 52% on Nb, 25% on Se, 22% on In"], "r²SCAN+rVV10 with spin–orbit coupling": ["0.48: filled", "1.03: empty", "1.40: empty", "1.76 (×2): empty", "1.87: empty", "1.93: empty", "2.02: empty"]}, "charge_correction_eV": 0.68, "nearest_atoms": ["Nb 0.00 0.00 1.82", "Se 2.04 -1.16 2.39", "Se -2.06 -1.12 2.58", "In -0.01 0.02 -1.07", "Se -0.04 2.34 2.61"]}, {"charge": 0, "method": "HSE06", "net_spin_μB": 2, "structure": "One Nb lies 0.39 Å outwards from a site of In, with 3 Se at 2.53 Å and 1 In at 2.89 Å.", "largest_moments_μB": ["Nb 1.64"], "Bader_charges_e": ["Nb +1.27"], "one_electron_levels_in_the_gap_eV": {"HSE06": ["0.57 (×2): up, filled, 55% on Nb, 29% on Se, 16% on In"], "r²SCAN+rVV10 with spin–orbit coupling": ["0.81 (×2): filled"]}, "nearest_atoms": ["Nb 0.00 0.00 1.83", "In 0.00 0.00 -1.06", "Se 2.06 -1.19 2.68", "Se -2.06 -1.19 2.68", "Se 0.00 2.38 2.68", "In -2.05 3.51 1.37", "In 2.05 3.51 1.37", "In -4.07 0.02 1.37", "In -2.02 -3.53 1.37", "In 2.02 -3.53 1.37", "In 4.07 0.02 1.37"]}, {"charge": -1, "method": "HSE06", "net_spin_μB": 3, "structure": "One Nb lies 0.42 Å outwards and 0.36 Å sideways from a site of In, with 3 Se at 2.55 and 2.61 (×2) Å and 1 In at 2.86 Å.", "largest_moments_μB": ["Nb 2.15", "In 0.12", "Se 0.07", "Se 0.07", "Se 0.05", "In 0.05", "In 0.05"], "Bader_charges_e": ["Nb +1.08"], "one_electron_levels_in_the_gap_eV": {"HSE06": ["0.08 (×2): up, filled, 65% on Se, 34% on In", "0.97: up, filled, 60% on Nb, 23% on Se, 17% on In", "1.01: up, filled, 63% on Nb, 24% on Se, 13% on In", "1.69: up, filled, 43% on Nb, 32% on Se, 25% on In", "0.00: down, filled, 65% on Se, 35% on In", "0.05: down, filled, 63% on Se, 35% on In", "0.10: down, filled, 65% on Se, 35% on In", "0.20: down, filled, 50% on Se, 35% on In, 15% on Nb"], "r²SCAN+rVV10 with spin–orbit coupling": ["0.05 (×2): filled", "0.08 (×2): filled", "0.18: filled", "1.11: filled", "1.22: filled", "1.67: filled"]}, "charge_correction_eV": 0.67, "nearest_atoms": ["Nb 0.00 0.00 1.88", "In 0.30 0.17 -0.96", "Se -1.99 -1.15 2.99", "Se 0.34 2.47 2.63", "Se 2.31 -0.94 2.63", "In -3.68 0.18 1.41", "In -1.69 -3.28 1.41", "In -1.68 3.65 1.41", "In 2.32 -3.28 1.41", "In 4.33 0.19 1.40", "In 2.33 3.66 1.39"], "next_states_found": [{"higher_by_eV": {"HSE06": 0.35}, "net_spin_μB": 1, "structure": "One Nb lies 0.49 Å outwards and 0.61 Å sideways from a site of In, with 3 Se at 2.39, 2.54 and 2.65 Å and 3 In at 2.92, 3.00 and 3.64 Å. Of the host's atoms, these have drawn apart: In–Se from 2.65 to 3.21 Å. The sheet bends by 0.1 Å across the cell."}]}], "lowest_neutral_shapes_of_the_search": [{"method": "r²SCAN+rVV10, roughly, in the small cell", "above_the_lowest_eV": 0.0, "net_spin_μB": 2, "structure": "One Nb lies 0.38 Å outwards and 0.06 Å sideways from a site of In, with 3 Se at 2.52 Å and 1 In at 2.86 Å."}, {"method": "r²SCAN+rVV10, roughly, in the small cell", "above_the_lowest_eV": 0.54, "net_spin_μB": 2, "structure": "One Se lies 1.39 Å inwards and 0.44 Å sideways from a site of Se, with 3 In at 2.70 (×2) and 2.81 Å and 1 Nb at 2.78 Å. One Nb lies 0.18 Å inwards and 0.53 Å sideways from a site of In, with 4 Se at 2.58 (×3) and 2.78 Å and 1 In at 2.84 Å. Those two sites are 4.67 Å apart."}, {"method": "r²SCAN+rVV10, roughly, in the small cell", "above_the_lowest_eV": 0.65, "net_spin_μB": 0, "structure": "One Nb lies 0.45 Å outwards and 0.30 Å sideways from a site of In, with 3 Se at 2.45 (×2) and 2.53 Å and 1 In at 2.82 Å."}, {"method": "r²SCAN+rVV10, roughly, in the small cell", "above_the_lowest_eV": 1.51, "net_spin_μB": 4, "structure": "One Se lies 1.14 Å inwards and 0.35 Å sideways from a site of Se, with 3 In at 2.70 (×2) and 2.72 Å and 1 Nb at 2.78 Å. One Nb lies 0.50 Å inwards and 0.49 Å sideways from a site of In, with 4 Se at 2.63, 2.66, 2.70 and 2.78 Å and 1 In at 2.93 Å. Around a taken site of In, Se–Se has closed from 4.01 to 3.44 Å. Those two sites are 4.67 Å apart."}], "run_times": ["r²SCAN+rVV10 single point in our DFT code (36 atoms): 12 s on 4 vCPUs (AMD EPYC).", "r²SCAN+rVV10 rough relaxations of the search, up to eight in turn, in our DFT code, 23 runs (36 atoms): 45 to 1,700 s each on 4 vCPUs (AMD EPYC 9755).", "relaxations with a learned potential, and not DFT (36 atoms): 8 s on one shared H100.", "relaxations with the learned potential PET-MAD, and not DFT (36 atoms): 68 s on 16 vCPUs (AMD EPYC).", "r²SCAN+rVV10 single point in our DFT code, 7 runs (144 atoms): 79 to 334 s each on 16 vCPUs (AMD EPYC, AMD EPYC 9755, Intel Xeon 6975P-C).", "r²SCAN+rVV10 relaxation in our DFT code, 8 runs (144 atoms): 226 to 605 s each on 16 vCPUs (AMD EPYC 9755, Intel Xeon 6975P-C).", "HSE06 single point in our DFT code (144 atoms): 15 s on one H200.", "HSE06 relaxation in our DFT code, 17 runs (144 atoms): 16 to 46 s each on one H100.", "r²SCAN+rVV10 relaxation in our DFT code, in which at least one calculation stopped for want of memory, 5 runs (144 atoms): 514 to 1,217 s each on 16 vCPUs (Intel Xeon 6975P-C, Intel Xeon Platinum 8488C).", "r²SCAN+rVV10 relaxation in our DFT code, 5 runs (144 atoms): 20 to 31 s each on one H100.", "HSE06 search for a lower electronic state in our DFT code, 5 runs (144 atoms): 54 to 98 s each on one H100.", "r²SCAN+rVV10 search for a lower electronic state in our DFT code, in which at least one calculation stopped for want of memory (144 atoms): 433 s on 16 vCPUs (Intel Xeon 6975P-C).", "r²SCAN+rVV10 search for a lower electronic state in our DFT code (144 atoms): 26 s on one H100.", "screened hybrid single point in our DFT code (144 atoms): 53 s on one H200.", "screened hybrid single point with a search for a lower electronic state in our DFT code, 5 runs (144 atoms): 102 to 265 s each on one H100.", "rev-vdW-DF2 single point in our DFT code (144 atoms): 48 s on 16 vCPUs (AMD EPYC).", "rev-vdW-DF2 relaxation with a search for a lower electronic state in our DFT code, 5 runs (144 atoms): 171 to 732 s each on 16 vCPUs (AMD EPYC 9755, Intel Xeon 6975P-C).", "r²SCAN+rVV10 spin–orbit single point in our DFT code (144 atoms): 18 s on one H200.", "r²SCAN+rVV10 spin–orbit single point with a search for a lower electronic state in our DFT code, 5 runs (144 atoms): 31 to 93 s each on one H100.", "r²SCAN+rVV10 search for a lower electronic state in our DFT code, 4 runs (144 atoms): 788 to 1,477 s each on 16 vCPUs (AMD EPYC 9755)."]}